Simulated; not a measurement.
{"material": "monolayer GaTe on Al(110)", "family": "contacts to monolayer semiconductors", "design": {"channel": "GaTe", "contact": "Al", "face": "(110)"}, "system": "monolayer GaTe on Al(110)", "channel": "GaTe", "contact": "Al", "contact_structure": "fcc", "contact_face": "(110)", "method": "One unstrained sheet on a slab of the contact, relaxed in r²SCAN+rVV10 by our DFT code, with 0.1 eV of Gaussian smearing, from a structure that the learned potential PET-MAD had chosen and relaxed. The Fermi level and the electrostatic potential are from r²SCAN+rVV10 single points in our DFT code. The work of separation is from r²SCAN+rVV10 single points on the whole and its two parts, in our DFT code. The free sheet's HSE06 band edges, from our DFT code, with corrections for spin–orbit coupling and the k-mesh from r²SCAN+rVV10 in VASP 6.6.1 (our patched build), are placed by the electrostatic potential at the sheet's innermost atoms. The values are the cells' weighted mean. The sheet can shift the work function even of this contact's underside, so that is taken from a single point on each bare slab, with the contact's atoms left in place, in r²SCAN+rVV10 in our DFT code. The change in the vacuum level is counted from that bare underside too, so it includes any change that the sheet makes by moving the contact's top atoms.", "check_against_measurements": {"summary": "Against published spectra of 18 monolayers on clean conductors (such as those of Bruix et al.), hole barriers were 0.20 eV off (root mean square, and 0.64 at worst), and the change from one channel to another 0.13 eV off, while three monolayer transistors' electron barriers (Xing et al. and Liu et al.) were 0.16 to 0.63 eV under the calculated ones. The change from one contact to another is much less sure: in those spectra it was 0.23 eV off, no better than predicting no change (0.20), and in devices, mostly of thicker flakes that were calculated as one sheet, it was 0.34 eV off against 0.42, a gain that rests on one laboratory's series, with only 5 of 14 large calculated changes measured at half their size or more. One more measured contact gave no result, as its relaxation didn't settle. A later comparison, with one spectrum each of MoSSe, WSSe, PtTe₂, phosphorene, arsenene and PbI₂ (such as that of Sakano et al.), was worse: their hole barriers were 0.38 eV off (0.73 for phosphorene), and a change of channel 0.41 eV, against 0.73 for predicting none. Beyond those, only the dichalcogenides of Mo and W, PtSe₂, InSe and GaSe were compared. The other properties, the metallic compounds and most of the other contacts weren't.", "properties": {"electron barrier": {"bar": "missed, with an error of 0.23 eV in a change of contact in spectra, against 0.20 for predicting no change, though it met the bar in devices and, over all the spectra, for a change of channel", "least_change_taken_as_resolved": "0.45 eV"}, "hole barrier": {"bar": "missed, with an error of 0.23 eV in a change of contact in spectra, against 0.20 for predicting no change, though it met the bar in devices and, over all the spectra, for a change of channel", "least_change_taken_as_resolved": "0.45 eV"}}, "failed": {"a barrier's change between two contacts, against spectra": "an error in a change of 0.23 eV, against a bar of 0.40 and 0.20 for predicting no change, though it beat that against devices"}}, "limits": "This is an ideal, clean and static contact to an undoped sheet, unlike a metal that is evaporated straight onto one. The free sheet's edges are moved rigidly, which leaves out the contact's screening of the gap and the mixing of their states. Barriers read from transistors can be far lower. Only pure Fe, Co and Ni have spin, and no charge density wave is looked for, though a contact's free top layer can relax into one. A thin slab's work function and the change in its vacuum level swing with its thickness, and the sheet can settle differently on each slab. Here the two slabs' changes are 0.10 eV apart (2.6% of the work function).", "definitions": "The electron barrier is the sheet's conduction edge less the Fermi level, and the hole barrier the Fermi level less its valence edge. The spacing is between the two facing planes of atoms. The work of separation parts the two without letting either relax.", "free_sheet": {"structure": "GaSe type", "lattice_A": [4.064, 4.064], "ionisation_energy_eV": 5.626, "electron_affinity_eV": 3.504}, "values": {"electron_barrier_eV": 0.511, "hole_barrier_eV": 1.611, "work_function_of_slab_underside_eV": 4.005, "vacuum_level_change_on_adding_sheet_eV": 0.036, "rigid_work_of_separation_J_per_m2": 0.431, "spacing_between_outer_planes_A": 2.844}, "cells": [{"contact_thickness": "6 planes", "contact_strains": [0.0189, -0.0017], "area_A2": 57.21, "weight": 0.5, "values": {"electron_barrier_eV": 0.486, "hole_barrier_eV": 1.637, "work_function_of_slab_underside_eV": 3.93, "vacuum_level_change_on_adding_sheet_eV": 0.088, "rigid_work_of_separation_J_per_m2": 0.45, "spacing_between_outer_planes_A": 2.809}, "largest_force_eV_per_A": 0.01, "structure_from_learned_potential": {"cell_A": [[4.064, 0.0, 0.0], [-0.0, 14.078, 0.0], [0.0, 0.0, 28.851]], "symbols": ["Ga", "Ga", "Te", "Te", "Ga", "Ga", "Te", "Te", "Ga", "Ga", "Te", "Te", "Ga", "Ga", "Te", "Te", "Al", "Al", "Al", "Al", "Al", "Al", "Al", "Al", "Al", "Al", "Al", "Al", "Al", "Al", "Al", "Al", "Al", "Al", "Al", "Al", "Al", "Al", "Al", "Al", "Al", "Al", "Al", "Al", "Al", "Al"], "positions_A": [[2.194, 8.986, 20.553], [2.2, 9.026, 18.121], [2.198, 11.314, 21.85], [2.208, 11.322, 16.767], [4.23, 12.466, 20.562], [4.235, 12.43, 18.131], [4.224, 14.842, 21.773], [4.224, 14.768, 16.815], [2.191, 16.005, 20.492], [2.191, 16.029, 18.053], [2.19, 18.353, 21.756], [2.194, 18.345, 16.719], [4.221, 19.529, 20.49], [4.225, 19.481, 18.055], [4.226, 21.861, 21.791], [4.232, 21.91, 16.84], [0.004, 0.019, 13.89], [0.003, 2.864, 13.809], [-0.005, 5.623, 13.78], [0.001, 8.453, 13.897], [-0.01, 11.271, 13.86], [2.029, 12.692, 12.625], [2.038, 1.412, 12.657], [2.031, 4.234, 12.541], [2.033, 7.067, 12.644], [2.027, 9.855, 12.622], [0.0, 11.262, 11.079], [0.0, 0.0, 11.079], [0.0, 2.816, 11.079], [0.0, 5.631, 11.079], [0.0, 8.446, 11.079], [2.032, 9.854, 9.776], [2.032, 12.67, 9.776], [2.032, 1.408, 9.776], [2.032, 4.223, 9.776], [2.032, 7.039, 9.776], [0.0, 8.446, 8.26], [0.0, 11.262, 8.26], [0.0, 0.0, 8.26], [0.0, 2.816, 8.26], [0.0, 5.631, 8.26], [2.032, 7.039, 7.0], [2.032, 9.854, 7.0], [2.032, 12.67, 7.0], [2.032, 1.408, 7.0], [2.032, 4.223, 7.0]]}, "structure_after_dft": {"cell_A": [[4.064, 0.0, 0.0], [-0.0, 14.078, 0.0], [0.0, 0.0, 28.851]], "symbols": ["Ga", "Ga", "Te", "Te", "Ga", "Ga", "Te", "Te", "Ga", "Ga", "Te", "Te", "Ga", "Ga", "Te", "Te", "Al", "Al", "Al", "Al", "Al", "Al", "Al", "Al", "Al", "Al", "Al", "Al", "Al", "Al", "Al", "Al", "Al", "Al", "Al", "Al", "Al", "Al", "Al", "Al", "Al", "Al", "Al", "Al", "Al", "Al"], "positions_A": [[2.188, 8.999, 20.467], [2.192, 9.052, 18.028], [2.188, 11.318, 21.773], [2.194, 11.347, 16.677], [4.22, 12.483, 20.502], [4.221, 12.452, 18.058], [4.22, 14.847, 21.728], [4.216, 14.812, 16.76], [2.188, 16.014, 20.46], [2.189, 16.065, 18.009], [2.185, 18.358, 21.731], [2.189, 18.361, 16.629], [4.217, 19.514, 20.453], [4.218, 19.449, 18.006], [4.22, 21.875, 21.693], [4.221, 21.894, 16.791], [0.001, 0.006, 13.93], [0.005, 2.837, 13.901], [-0.001, 5.628, 13.855], [0.004, 8.437, 13.94], [-0.001, 11.25, 13.903], [2.031, 12.689, 12.627], [2.035, 1.404, 12.676], [2.033, 4.226, 12.588], [2.033, 7.057, 12.662], [2.033, 9.836, 12.62], [0.0, 11.262, 11.122], [0.0, 0.0, 11.122], [0.0, 2.816, 11.122], [0.0, 5.631, 11.122], [0.0, 8.446, 11.122], [2.032, 9.854, 9.792], [2.032, 12.67, 9.792], [2.032, 1.408, 9.792], [2.032, 4.223, 9.792], [2.032, 7.039, 9.792], [0.0, 8.446, 8.317], [0.0, 11.262, 8.317], [0.0, 0.0, 8.317], [0.0, 2.816, 8.317], [0.0, 5.631, 8.317], [2.032, 7.039, 7.036], [2.032, 9.854, 7.036], [2.032, 12.67, 7.036], [2.032, 1.408, 7.036], [2.032, 4.223, 7.036]]}}, {"contact_thickness": "7 planes", "contact_strains": [0.0189, -0.0017], "area_A2": 57.21, "weight": 0.5, "values": {"electron_barrier_eV": 0.537, "hole_barrier_eV": 1.586, "work_function_of_slab_underside_eV": 4.081, "vacuum_level_change_on_adding_sheet_eV": -0.015, "rigid_work_of_separation_J_per_m2": 0.411, "spacing_between_outer_planes_A": 2.88}, "largest_force_eV_per_A": 0.028, "structure_from_learned_potential": {"cell_A": [[4.064, 0.0, 0.0], [-0.0, 14.078, 0.0], [0.0, 0.0, 30.27]], "symbols": ["Ga", "Ga", "Te", "Te", "Ga", "Ga", "Te", "Te", "Ga", "Ga", "Te", "Te", "Ga", "Ga", "Te", "Te", "Al", "Al", "Al", "Al", "Al", "Al", "Al", "Al", "Al", "Al", "Al", "Al", "Al", "Al", "Al", "Al", "Al", "Al", "Al", "Al", "Al", "Al", "Al", "Al", "Al", "Al", "Al", "Al", "Al", "Al", "Al", "Al", "Al", "Al", "Al"], "positions_A": [[2.208, 13.158, 21.932], [2.208, 13.185, 19.495], [2.209, 15.503, 23.203], [2.211, 15.5, 18.162], [4.24, 16.677, 21.934], [4.242, 16.632, 19.501], [4.243, 19.021, 23.21], [4.246, 19.056, 18.27], [2.211, 20.22, 21.966], [2.214, 20.262, 19.536], [2.212, 22.544, 23.27], [2.222, 22.557, 18.178], [4.243, 23.693, 21.979], [4.25, 23.659, 19.549], [4.241, 26.064, 23.201], [4.241, 26.006, 18.252], [0.007, 0.047, 15.262], [-0.0, 2.801, 15.231], [0.008, 5.637, 15.333], [-0.008, 8.452, 15.311], [0.006, 11.277, 15.331], [2.04, 12.672, 14.072], [2.034, 1.414, 13.956], [2.038, 4.246, 14.062], [2.031, 7.041, 14.033], [2.03, 9.87, 14.038], [0.0, 11.262, 12.537], [0.0, 0.0, 12.537], [0.0, 2.816, 12.537], [0.0, 5.631, 12.537], [0.0, 8.446, 12.537], [2.032, 9.854, 11.154], [2.032, 12.67, 11.154], [2.032, 1.408, 11.154], [2.032, 4.223, 11.154], [2.032, 7.039, 11.154], [0.0, 8.446, 9.762], [0.0, 11.262, 9.762], [0.0, 0.0, 9.762], [0.0, 2.816, 9.762], [0.0, 5.631, 9.762], [2.032, 7.039, 8.298], [2.032, 9.854, 8.298], [2.032, 12.67, 8.298], [2.032, 1.408, 8.298], [2.032, 4.223, 8.298], [0.0, 5.631, 7.0], [0.0, 8.446, 7.0], [0.0, 11.262, 7.0], [0.0, 0.0, 7.0], [0.0, 2.816, 7.0]]}, "structure_after_dft": {"cell_A": [[4.064, 0.0, 0.0], [-0.0, 14.078, 0.0], [0.0, 0.0, 30.27]], "symbols": ["Ga", "Ga", "Te", "Te", "Ga", "Ga", "Te", "Te", "Ga", "Ga", "Te", "Te", "Ga", "Ga", "Te", "Te", "Al", "Al", "Al", "Al", "Al", "Al", "Al", "Al", "Al", "Al", "Al", "Al", "Al", "Al", "Al", "Al", "Al", "Al", "Al", "Al", "Al", "Al", "Al", "Al", "Al", "Al", "Al", "Al", "Al", "Al", "Al", "Al", "Al", "Al", "Al"], "positions_A": [[2.206, 13.165, 21.937], [2.205, 13.202, 19.494], [2.198, 15.504, 23.209], [2.198, 15.502, 18.135], [4.23, 16.67, 21.936], [4.229, 16.607, 19.495], [4.238, 19.025, 23.188], [4.238, 19.049, 18.292], [2.206, 20.226, 21.962], [2.208, 20.275, 19.528], [2.2, 22.541, 23.27], [2.204, 22.561, 18.17], [4.232, 23.7, 21.99], [4.233, 23.656, 19.553], [4.238, 26.075, 23.201], [4.233, 26.018, 18.273], [0.008, 0.028, 15.319], [0.004, 2.788, 15.288], [0.007, 5.625, 15.367], [0.013, 8.431, 15.358], [0.005, 11.248, 15.357], [2.037, 12.659, 14.103], [2.037, 1.403, 13.992], [2.036, 4.229, 14.091], [2.04, 7.022, 14.053], [2.039, 9.851, 14.054], [0.0, 11.262, 12.564], [0.0, 0.0, 12.564], [0.0, 2.816, 12.564], [0.0, 5.631, 12.564], [0.0, 8.446, 12.564], [2.032, 9.854, 11.146], [2.032, 12.67, 11.146], [2.032, 1.408, 11.146], [2.032, 4.223, 11.146], [2.032, 7.039, 11.146], [0.0, 8.446, 9.739], [0.0, 11.262, 9.739], [0.0, 0.0, 9.739], [0.0, 2.816, 9.739], [0.0, 5.631, 9.739], [2.032, 7.039, 8.284], [2.032, 9.854, 8.284], [2.032, 12.67, 8.284], [2.032, 1.408, 8.284], [2.032, 4.223, 8.284], [0.0, 5.631, 6.979], [0.0, 8.446, 6.979], [0.0, 11.262, 6.979], [0.0, 0.0, 6.979], [0.0, 2.816, 6.979]]}}], "run_times": ["starting structure from the learned potential PET-MAD, 2 runs (46 to 51 atoms): 34 to 57 s each on 16 vCPUs (AMD EPYC).", "r²SCAN+rVV10 relaxation in our DFT code, 2 runs (46 to 51 atoms): 90 to 187 s each on 16 vCPUs (AMD EPYC, Intel Xeon).", "r²SCAN+rVV10 single point in our DFT code, 2 runs (46 to 51 atoms): 75 to 242 s each on 16 vCPUs (Intel Xeon).", "r²SCAN+rVV10 single points on the whole and its two parts in our DFT code, 2 runs (46 to 51 atoms): 119 to 149 s each on 16 vCPUs (Intel Xeon).", "single point in r²SCAN+rVV10, in our DFT code, 2 runs (30 to 35 atoms): 46 to 76 s each on 8 vCPUs (Intel Xeon)."]}